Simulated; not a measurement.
{"formula": "La8RhIr4", "space_group": "R-3m", "property": "Mössbauer parameters", "of": {"nucleus": "193Ir"}, "method": {"name": "r²SCAN", "program": "dft", "known_error": "These runs use the DFT code's usual PAW data, as the ground state did."}, "notes": ["The hyperfine field rests on the calculated magnetic order, leaves out its orbital and dipolar parts, which can be as large, and isn't given as a value. It has hardly been tested at this nucleus, and may be several times off.", "Spin–orbit coupling is left out, which can move the gradients at and beside Ir. In our tests it moved some heavy elements' by next to nothing, and Bi's in Bi₂Se₃ by over half.", "The gradients are those of the magnetic state, whose order, uneven filling of the orbitals or slight distortion can give a site a gradient or an asymmetry that the structure's symmetry forbids."], "caution": "Some of these results are doubtful; see the notes after them.", "values": {"sites": {"Ir1": {"isomer_shift_mm_per_s": 3.42, "quadrupole_splitting_mm_per_s": -0.41, "Vzz_1e21_V_per_m2": -2.65, "asymmetry": 0, "Vzz_axis": "along c", "contact_hyperfine_field_T": null}, "Ir2": {"isomer_shift_mm_per_s": 3.68, "quadrupole_splitting_mm_per_s": 0.96, "Vzz_1e21_V_per_m2": 5.86, "asymmetry": 0.61, "Vzz_axis": "at 19° to its shortest bond (to La)", "contact_hyperfine_field_T": null}}, "mean_isomer_shift_mm_per_s": 3.61}, "structure": {"cell": {"a": 8.453, "c": 19.836}, "sites": [["La", "6c", 0, 0, 0.2412], ["La", "18h", 0.1628, 0.8372, 0.088], ["Rh", "3a", 0, 0, 0], ["Ir", "3b", 0, 0, 0.5], ["Ir", "9d", 0.5, 0, 0.5]], "relaxed_in": "r²SCAN", "starting_structure": "a calculated one from the Alexandria database"}, "ground_state": {"method": "r²SCAN", "program": "dft", "energy_above_hull_meV_per_atom": 32, "magnetic_order": "ferromagnetic", "kind_of_order_is_decided_in_this_method": false}, "notes_on_the_results": {"notes": ["The parameters are for atoms at rest. Velocities are for the γ ray of 73 keV. The splitting has the sign of eQVzz, for the ground level's tabulated quadrupole moment Q of +751 mb (Stone, IAEA, INDC(NDS)-0833, 2021). A site's number counts its element's sites in the structure's order.", "At Ir1, a coarser mesh of k-points changes the quadrupole splitting by 0.03 mm/s.", "At Ir1 the calculation gives a contact hyperfine field of −0.9 T, counted as positive along the crystal's net spin moment.", "At Ir2 the calculation gives a contact hyperfine field of +12.5 T, counted as positive along the crystal's net spin moment.", "By Löwdin's projections in the DFT code, Ir1's d orbitals hold 8.19 electrons, and dxy + dx²−y² − (dxz + dyz)/2 − dz² is 0.00, with z along the axis of Vzz; Ir2's d orbitals hold 8.15 electrons, and dxy + dx²−y² − (dxz + dyz)/2 − dz² is +0.06, with z along the axis of Vzz. These counts move charge from anions to cations, so they compare only between sites with like neighbours, and to about 0.03 electron. A positive imbalance makes Vzz more positive, but uneven p orbitals, which aren't counted, often outweigh it.", "The isomer shift is against Ir metal, from the density at the nucleus by a straight line that is fitted to the measured shifts of 7 sites. So few sites make the known error itself unsure, and five of them are complex ions, which we calculated in salts of our own choice.", "The remaining notes are on the crystal's structure and ground state.", "The magnetic order is undecided, since no order with opposed spins was tried. DFT often gives a metal weak moments that the real one lacks, so this one's may not be real."]}, "run_times": {"this_property": ["r²SCAN single point with electric field gradients (13 atoms, 8×8×8 k-mesh, spin-polarised): 6.0 min on 16 vCPUs (Intel Xeon).", "r²SCAN single point with electric field gradients on a coarser k-mesh as a check (13 atoms, 6×6×6 k-mesh, spin-polarised): 2.9 min on 4 vCPUs (Intel Xeon).", "r²SCAN single point (13 atoms, 6×6×6 k-mesh, spin-polarised): 67 s on 16 vCPUs (AMD EPYC).", "Together these used 2.1 vCPU-hours."]}}